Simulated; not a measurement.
{"formula": "GaVF6", "space_group": "R-3", "property": "orbital make-up of the electronic states", "method": {"name": "r²SCAN+U (U = 1 eV on V), with Löwdin's projections of the states", "program": "our DFT code", "known_error": "In our tests on eleven compounds of Cr to Ni, VASP's U, which acts on other orbitals than our DFT code's, gave the d states 1 to 9 points more of the valence edge, in one made the lowest empty state another band's, and moved the d states' centre up by up to 0.4 eV and the anion's p down by up to 0.6 in the five where those were compared, while another choice of orbitals often changes a share by 10 to 60% of itself."}, "notes": ["Our DFT code projects the states on free atoms' orbitals, made orthogonal by Löwdin's method, and our own script averages over energy, so counts and shares are approximate.", "A shell's centre is the mean energy of the middle 80% of its filled states, over all its element's atoms, and its marks are the means around their 10% and 90% points. Its count includes its share of the bonds, so a formally empty shell has one too.", "What a shell has below the lowest energy that is counted, as in the 2s bands of N, O and F, is left out, so its count can be short.", "Energies are from the valence-band top, and states are counted down to −12 eV, or −17 for Ga 4s. A shell may have gaps between its marks, so its centre is a mean and needn't be a level. Weight in a distant band can pull a mark far out, and the centre too.", "The U lowers the filled states of the shell that it acts on and raises the empty ones, so these figures depend on its size.", "The shares of the highest filled and the lowest empty state are means over any states that are degenerate with them. Those within 0.3 eV can differ, since a flatter band nearby can outweigh that state.", "The rest of the states lies in shells that aren't named, such as most elements' outer s, or in no orbital, as between the atoms. Most metals' empty p shells aren't projected on, so their neighbours' counts and shares take in part of that weight.", "The remaining notes are on the crystal's structure and ground state.", "In our tests on five chlorides and bromides, the gap in r²SCAN with a U was up to 1.5 eV too narrow. We have tested no fluoride, whose gap may be several eV too narrow.", "r²SCAN+U can choose the wrong magnetic order, or give one to a crystal that really has none."], "caution": "The crystal's structure or ground state is in some doubt; see the notes after the results.", "values": {"filled_shells": {"Ga 4s": {"electrons_per_atom": 0.4, "centre_eV": -8.29, "lower_mark_eV": -8.4, "upper_mark_eV": -7.3}, "Ga 4p": {"electrons_per_atom": 0.5, "centre_eV": -6.25, "lower_mark_eV": -6.8, "upper_mark_eV": -4.5}, "V 3d": {"electrons_per_atom": 2.9, "centre_eV": -2.21, "lower_mark_eV": -6.2, "upper_mark_eV": 0.0}, "F 2p": {"electrons_per_atom": 5.6, "centre_eV": -4.63, "lower_mark_eV": -6.8, "upper_mark_eV": -3.5}}, "shares_within_0.3_eV_of_the_valence_band_top_percent": {"V 3d": 81, "F 2p": 17, "the rest": 1}, "shares_within_0.3_eV_of_the_conduction_band_bottom_percent": {"V 3d": 88, "F 2p": 10, "the rest": 1}, "shares_of_the_highest_filled_state_percent": {"V 3d": 78, "F 2p": 20, "the rest": 1}, "shares_of_the_lowest_empty_state_percent": {"V 3d": 88, "F 2p": 10, "the rest": 2}, "other_spins_edge_below_the_valence_band_top_eV": 3.28, "other_spins_edge_above_the_conduction_band_bottom_eV": 1.29, "top_and_bottom_have_opposite_spins": false}, "structure": {"cell": {"a": 5.007, "c": 13.29}, "sites": [["Ga", "3a", 0, 0, 0], ["V", "3b", 0, 0, 0.5], ["F", "18f", 0.005, 0.3834, 0.7486]], "relaxed_in": "r²SCAN+U (U = 1 eV on V)", "starting_structure": "a calculated one from the Alexandria database"}, "ground_state": {"method": "r²SCAN+U", "program": "our DFT code", "energy_above_hull_meV_per_atom": 0, "magnetic_order": "ferromagnetic", "kind_of_order_is_decided_in_this_method": false}, "notes_on_the_results": {"notes": ["The remaining notes are on the crystal's structure and ground state.", "The magnetic order is undecided, since the lowest states are too close to rank with confidence.", "The electrons with a U may settle in several states, and this is the lowest that a search found in this cell."]}, "run_times": {"this_property": ["Our DFT code, r²SCAN+U single point with density of states (8 atoms, 6×6×6 k-mesh, 14×14×14 k-mesh for the density of states, spin-polarised): 23 s on 16 vCPUs (AMD EPYC)."]}}